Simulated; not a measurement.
{"formula": "Nb2Ru3Ga", "space_group": "Cmmm", "property": "optical response and colour of a metal", "method": {"name": "r²SCAN", "program": "dft", "known_error": "In our tests on 21 metals, its reflectance near 633 nm missed the measured one by 4 percentage points in the median, but by 19 to 28 in copper, TiN and AuAl₂, and in an earlier test by 38 in VN."}, "notes": ["The spectrum is that of independent particles, without local fields or spin–orbit coupling. The free electrons' damping isn't calculated, but taken as 0.1 eV. The transitions between bands are smeared by 0.1 eV, and their lifetimes, which would smooth peaks and dips, are left out.", "A reflectance is a flat surface's at normal incidence, and the colour is that of its mirror reflection in daylight. They and ε are means over polarisations. The film is free-standing and has that mean ε, and the sunlight is AM1.5G. The sphere is far smaller than the wavelength, and a value for a range is a mean over photon energy.", "The lowest plasmon is taken as the first energy at which ε₁ rises through zero with an ε₂ under 2, or under 5 if that zero is sharp. The strongest peak of energy loss can lie far higher. Over 8 eV ε₁ often grazes zero, so the plasmon can be many eV wide, and another zero could have counted. Its energy hasn't been tested against measurement."], "values": {"unscreened_plasma_energy_of_free_electrons_eV": 3.54, "least_unscreened_plasma_energy_over_polarisations_eV": 1.81, "polarisation_of_plasmon_and_onset": "along c", "lowest_plasmon_eV": 13.24, "interband_onset_eV": null, "reflectance_percent": {"450 nm": 60, "550 nm": 58, "633 nm": 53, "650 nm": 53}, "permittivity_at_633_nm": {"ε1": 21, "ε2": 25}, "interband_ε2": {"0.5 eV": 46, "0.75 eV": 30, "1 eV": 24, "1.25 eV": 24, "1.5 eV": 26, "2 eV": 26, "3 eV": 29, "5 eV": 15}, "colour_CIELAB": {"L*": 80, "a*": -3, "b*": -3, "C*": 4}, "sunlight_absorbed_by_an_opaque_piece_percent": 43, "daylight_through_a_10_nm_film_percent": 12, "width_of_hyperbolic_range_eV": 0.0, "absorption_of_a_small_sphere_in_water_um2_per_um3": {"400 to 700 nm": 6.6, "700 to 1350 nm": 3.4}, "mean_interband_ε2_from_800_to_2500_nm": 28}, "structure": {"cell": {"a": 4.336, "b": 13.146, "c": 3.158}, "sites": [["Nb", "4i", 0, 0.3365, 0], ["Ru", "2c", 0.5, 0, 0.5], ["Ru", "4j", 0, 0.1653, 0.5], ["Ga", "2a", 0, 0, 0]], "relaxed_in": "r²SCAN", "starting_structure": "a calculated one from the Alexandria database"}, "ground_state": {"method": "r²SCAN", "program": "dft", "energy_above_hull_meV_per_atom": 99, "magnetic_order": "none"}, "notes_on_the_results": {"notes": ["The free electrons' plasma energy is 3.54 eV (3.6 along a, 1.8 along b and 4.6 along c). The plasmon is given for light polarised along c, where the crystal conducts best. That polarisation's ε₁ first rises through zero at 1.19 eV, but with an ε₂ of 26 that is too damped to count as a plasmon. The lowest zero that is sharp, or has little loss, is the plasmon at 13.24 eV.", "Up to 8 eV, the mean ε₂ of the transitions between bands has a local peak of 39 at 2.5 eV. For light polarised along c, the ε₂ of the transitions between bands is already over 1 at 0.3 eV, the lowest energy that is looked at, so no onset is given. A clear window, in which it stays under 1 just above the plasmon, is looked for only where the plasmon lies under 5 eV.", "At 633 nm, depending on the polarisation, it reflects 55% along a, 55% along b and 49% along c, a contrast of 6 points.", "The absorption of a small sphere of it in water has no strong, clear peak between 0.5 and 5 eV, but rises to 36 μm² per μm³ by 5 eV. The sphere's plasmon needs ε₁ near −3.5 and a small ε₂.", "From 0.3 eV, the lowest energy that is looked at, to 1.19 eV, ε₁ is negative for one polarisation and positive for another, and that is the widest of several such stretches. But to count as hyperbolic it has to be larger in size than ε₂ in both, and no such range is 0.05 eV wide. Within that stretch it comes nearest at 0.54 eV, where ε is −23 + 41i along a, 23 + 49i along b and −52 + 61i along c."]}, "run_times": {"this_property": ["r²SCAN single point with independent-particle optics (6 atoms, 640 k-points, 160-point k-mesh for the optics, 99 bands, k·p interpolation between the k-points): 2.3 min on 4 vCPUs (Intel Xeon)."]}}